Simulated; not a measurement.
{"formula": "YScCF2", "space_group": "P3m1", "property": "refractive index and optical absorption", "method": {"name": "r²SCAN by independent particles, moved to HSE06's gap, without excitons, local fields, phonons or spin–orbit coupling", "program": "dft", "known_error": "In our tests on 54 crystals with direct gaps over 1.2 eV, it missed the refractive index measured below the gap by 3% on average, while Abbe numbers were about a quarter too high, and absorption near the edge was often only half the measured."}, "notes": ["The onsets share the error of HSE06's gap. In our tests on 150 semiconductors to which it gave 1 to 4 eV, HSE06 missed the measured gap by 0.3 eV on average, and was up to about 1 eV too narrow in ionic ones.", "The remaining notes are on the crystal's structure and ground state.", "The gap in r²SCAN is typically 20 to 30% too narrow, by our tests."], "structure": {"cell": {"a": 3.522, "c": 6.194}, "sites": [["Y", "1a", 0, 0, 0], ["Sc", "1b", "1/3", "2/3", 0.4204], ["C", "1c", "2/3", "1/3", 0.2208], ["F", "1a", 0, 0, 0.5801], ["F", "1b", "1/3", "2/3", 0.8148]], "relaxed_in": "r²SCAN", "starting_structure": "a calculated one from the Open Quantum Materials Database"}, "values": {"refractive_index_at_long_wavelengths": 2.51, "electronic_permittivity": 6.31, "refractive_index_at_589_nm": 2.94, "refractive_index_at_589_nm_by_polarisation": {"across c": 3.12, "along c": 2.52}, "birefringence_at_long_wavelengths": 0.272, "birefringence_at_589_nm": 0.603, "abbe_number": null, "onset_of_direct_absorption_at_1_per_μm_eV": 2.32, "onset_above_band_gap_eV": 0.35, "onset_of_direct_absorption_at_10_per_μm_eV": 2.43, "direct_absorption_at_589_nm_per_μm": 0, "efficiency_of_an_ideal_solar_cell_0.5_μm_thick_by_direct_absorption_percent": 13.1}, "ground_state": {"method": "r²SCAN", "program": "dft", "energy_above_hull_meV_per_atom": 61, "magnetic_order": "none"}, "notes_on_the_results": {"notes": ["Every transition is moved up by 0.62 eV, which makes the least direct gap 2.32 eV, as in HSE06. The band gap in HSE06 is 1.98 eV, and without phonons nothing is absorbed between the two.", "The transition across r²SCAN's least direct gap, at M, is allowed: its Kane energy 2|p|²/m is 1.15 eV, as a mean over polarisations (1.7 across c and 0.00 along c).", "Some polarisation reaches 1 per μm at 2.32 eV, and at 2.57 eV all of them do, a spread of 0.25 eV. By axis, it is first reached at 2.32 eV across c and 2.57 eV along c.", "Up to 9 eV, the mean ε₂, smoothed by 0.1 eV, has peaks of 6.4 at 2.9 eV, 5.7 at 5.2 eV and 6.9 at 6.4 eV.", "The mean index rises by 0.5210 from 656 to 486 nm, for an Abbe number of 3.7, which doesn't count, since the crystal absorbs at or near those wavelengths.", "Sunlight (AM1.5G) offers 15.1 mA/cm² above the band gap of 1.98 eV, of which a film 500 nm thick on a mirror, with no reflection at its front, absorbs 8.6 by direct transitions. With only the radiative loss of a perfect absorber with that gap, a film's efficiency would be 13.1%. With so indirect a gap a real film also absorbs with a phonon's help, as silicon does, and could be far more efficient."]}, "run_times": {"this_property": ["HSE06 single point with band energies (5 atoms, 243 k-points, bands at 4 k-points): 15 s on 16 vCPUs (AMD EPYC).", "r²SCAN single point with independent-particle optics (5 atoms, 288 k-points, 46 bands, k·p interpolation between the k-points): 18 s on 4 vCPUs (AMD EPYC).", "r²SCAN single point with independent-particle optics (5 atoms, 288 k-points, 1 k-point for the optics, 18 empty bands): 8 s on 4 vCPUs (AMD EPYC).", "Together these used 5.7 vCPU-minutes."]}}